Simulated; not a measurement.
{"material": "P2₁3 CoSi(100) on I4/mmm TaNi₂(001)", "family": "joints between two conductors", "design": {"substrate": "TaNi2", "film": "CoSi", "fit": 1}, "method": "One abrupt interface between two stoichiometric slabs in vacuum, at 0 K, with the film strained to the substrate. Indices are on the axes of each space group's standard setting. Each crystal was relaxed beforehand in r²SCAN+rVV10 in VASP. The learned potential PET-MAD ranked its faces and endings, and with D3 chose the arrangement, and but for magnetic metals and some other magnets set the film's thinning and inner displacements and each slab's far face, which DFT holds as they are. r²SCAN+rVV10 in our DFT code (PAW, 480 eV, dipole correction) relaxed up to 6 Å on each side of the interface, and the same atoms of each slab alone, for up to three pairs of endings. The values are those of the pair with the highest work of separation less the cost of its two cuts, which is the potential's less what the bare slabs gain in DFT.", "check_against_measurements": {"summary": "The works were compared with published values for 30 pairs. The 6 pairs of solid elements, whose values rest on estimated surface energies, were 0.27 J/m² off (root mean square), but the 24 of a metal on a carbide, nitride or boride, mostly measured as liquid drops and then raised by 28% (the median by which the solid metals' calculated surface energies exceed their liquids' measured surface tensions), were 1.3 J/m² too high on average, and their differences hardly beat predicting none (1.15 against 1.26 J/m²). The work functions of 41 faces, nearly all of elements, were 0.31 eV off, and 0.11 eV too low on average. Works between other compounds, and the distance, are unchecked. About a fifth of the library was added after this comparison: most of its magnets, ordered alloys and semimetals, every crystal of over 24 atoms, and those with Pr, Nd or a noble gas.", "properties": {"work of separation": {"bar": "missed, with an error in a change of 1.18 J/m², against a bar of 0.45 and 1.44 for predicting no change", "least_change_taken_as_resolved": "1.45 J/m²"}, "contact potential": {"bar": "missed, with an error in a change of 0.41 eV, against a bar of 0.30 and 0.82 for predicting no change", "least_change_taken_as_resolved": "0.45 eV"}}}, "warnings": ["Nothing tests how far the two crystals would react in time, or whether this interface could be grown. Other faces, endings or oxygen contents can give very different values."], "substrate": {"formula": "TaNi2", "space_group": "I4/mmm", "lattice_lengths_A": [3.135, 3.135, 7.807], "face": "(001)", "cells_in_the_ending": 1, "outer_planes_before_relaxing": "Ni, Ta at 1.3 Å, Ni at 2.6 Å", "on_the_relaxed_bare_face": "each element's outermost atom lies at a depth of 0.0 Å for Ni and 1.3 Å for Ta", "bare_work_function_eV": 5.19}, "film": {"formula": "CoSi", "space_group": "P2_13", "lattice_lengths_A": [4.376, 4.376, 4.376], "face": "(100)", "cells_in_the_ending": 1, "outer_planes_before_relaxing": "CoSi, CoSi at 0.9 Å, CoSi at 2.2 Å", "on_the_relaxed_bare_face": "each element's outermost atom lies at a depth of 0.0 Å for Si and 0.0 Å for Co", "note": "The lattice lengths are the unstrained crystal's, and the bare levels the strained film's.", "bare_work_function_eV": 4.61}, "fit": "1 cell of CoSi(100) on 2 of TaNi₂(001), with [001] along [1-10], in 19.7 Å² and 42 atoms; the film is strained by +1.3% and +1.3% in the plane and −0.7% along its normal", "values": {"work_of_separation_J_per_m2": 4.49, "shortest_distance_across_A": 2.29, "contact_potential_eV": -0.58}, "standard_errors": {}, "definitions": {"work_of_separation_J_per_m2": "The energy to part the interface into two relaxed slabs, with the film still strained.", "shortest_distance_across_A": "The shortest distance between an atom of the substrate and one of the film.", "contact_potential_eV": "The film's work function less the substrate's, on the bare faces that join."}, "search": ["the learned potential PET-MAD, with D3's dispersion, relaxed 32 placings, and has a work of separation of 4.86 J/m² for this one", "TaNi₂ ends, before relaxing and in one cell of its face, in Ni, Ta at 1.3 Å, Ni at 2.6 Å", "CoSi ends, before relaxing and in one cell of its face, in CoSi, CoSi at 0.9 Å, CoSi at 2.2 Å", "CoSi is chiral, and the search may have laid it in either hand"], "other_endings": [], "bonding": "shortest distance across 2.29 Å (Si–Ni, the film's atom first); contacts within 1.17 times their covalent radii and 0.7 Å of both atoms' shortest: Si–Ni 15.3 per nm² at 2.29–2.31 Å, Co–Ni 25.4 per nm² at 2.37–2.90 Å, Co–Ta 5.1 per nm² at 2.77 Å, Si–Ta 5.1 per nm² at 2.92 Å", "structure": {"cell_A": [[3.135, 3.135, 0.0], [-3.135, 3.135, 0.0], [0.0, 0.0, 38.4]], "symbols": "Ni Ta Ni Ni Ta Ni Ni Ta Ni Ni Ta Ni Ni Ta Ni Ni Ta Ni Co Si Si Co Co Si Si Co Co Si Si Co Co Si Si Co Co Si Si Co Co Si Si Co", "substrate_atoms": 18, "positions_from_the_learned_potential_A": [[1.56, 1.57, 7.56], [3.13, 3.13, 8.78], [1.57, 1.57, 10.13], [3.13, 3.14, 11.4], [1.57, 1.57, 12.7], [0.05, 0.11, 14.02], [-1.41, 4.77, 15.32], [0.04, 0.11, 16.6], [-1.3, 4.85, 17.94], [1.56, 4.7, 7.56], [-0.0, 3.13, 8.78], [1.57, 4.7, 10.13], [-0.0, 3.14, 11.4], [1.57, 4.7, 12.7], [-0.05, 3.02, 14.02], [1.41, 4.63, 15.28], [-0.06, 3.01, 16.57], [1.27, 4.57, 17.8], [-1.05, 4.92, 30.78], [1.09, 3.91, 30.84], [-2.66, 3.39, 30.22], [-0.46, 2.4, 29.99], [0.5, 4.64, 28.72], [1.46, 2.42, 28.73], [-1.1, 3.01, 27.93], [-0.19, 0.84, 27.85], [-1.09, 4.89, 26.61], [1.06, 3.98, 26.57], [-2.65, 3.41, 25.76], [-0.43, 2.42, 25.71], [0.49, 4.65, 24.45], [1.47, 2.43, 24.4], [-1.09, 3.0, 23.6], [-0.18, 0.85, 23.55], [-1.09, 4.88, 22.31], [1.07, 3.98, 22.25], [-2.64, 3.4, 21.43], [-0.42, 2.43, 21.42], [0.46, 4.62, 20.16], [1.43, 2.45, 20.05], [-1.09, 3.02, 19.29], [-0.14, 0.83, 19.29]], "relaxed_positions_A": [[1.56, 1.57, 7.56], [3.13, 3.13, 8.78], [1.57, 1.57, 10.13], [3.13, 3.14, 11.4], [1.57, 1.57, 12.7], [0.03, 0.1, 14.03], [-1.45, 4.76, 15.32], [0.04, 0.12, 16.61], [-1.34, 4.85, 17.92], [1.56, 4.7, 7.56], [-0.0, 3.13, 8.78], [1.57, 4.7, 10.13], [-0.0, 3.14, 11.4], [1.57, 4.7, 12.7], [-0.04, 3.05, 14.03], [1.43, 4.65, 15.29], [-0.05, 3.04, 16.57], [1.25, 4.6, 17.81], [-1.05, 4.9, 30.81], [1.1, 3.89, 30.88], [-2.65, 3.37, 30.25], [-0.45, 2.37, 30.03], [0.5, 4.62, 28.75], [1.46, 2.4, 28.76], [-1.09, 2.99, 27.96], [-0.19, 0.82, 27.88], [-1.09, 4.87, 26.64], [1.07, 3.96, 26.6], [-2.65, 3.38, 25.79], [-0.42, 2.4, 25.74], [0.49, 4.63, 24.48], [1.47, 2.4, 24.43], [-1.08, 2.99, 23.63], [-0.17, 0.83, 23.57], [-1.08, 4.87, 22.31], [1.07, 3.97, 22.27], [-2.65, 3.39, 21.45], [-0.43, 2.41, 21.42], [0.47, 4.62, 20.17], [1.44, 2.43, 20.07], [-1.08, 3.03, 19.31], [-0.15, 0.81, 19.29]], "largest_force_eV_per_A": 0.016}, "run_times": ["structure search with the learned potential PET-MAD and D3 (42 atoms): 84 s on 16 vCPUs (AMD EPYC).", "r²SCAN+rVV10 relaxation of a slab in our DFT code, 3 runs (18 to 42 atoms): 26 to 81 s each on 16 vCPUs (AMD EPYC).", "r²SCAN+rVV10 single point of a slab in our DFT code, 3 runs (18 to 42 atoms): 21 to 86 s each on 16 vCPUs (AMD EPYC)."]}